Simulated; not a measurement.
{"formula": "Sc3ZrIr4", "space_group": "R-3m", "property": "Bader charges", "method": {"name": "r²SCAN, with Bader's analysis of the density", "program": "our DFT code", "known_error": "In our tests on over 100 crystals, our DFT code's and VASP's mean charges of an element differed by 0.01 e in the median, and by about 0.3 e at most, in perchlorates, where our DFT code's match a calculation with all the electrons."}, "notes": ["Sites are numbered by element in the order of the structure's list, and are given only where an element's atoms differ by 0.05 e or more.", "A Bader charge is not an oxidation state: in a salt it's usually smaller, and in an alloy it also counts how the atoms share the space.", "Our own script averages the atoms' charges, and gives any maximum of the density on a bond between two like atoms of a non-metal or metalloid to those atoms.", "Electrons between the atoms, as in an electride, count as an atom's unless the density has a maximum there.", "The values leave out spin–orbit coupling."], "caution": "The crystal's structure or ground state is in some doubt; see the notes after the results.", "values": {"mean_charges_e": {"Sc": 1.64, "Zr": 1.78, "Ir": -1.68}, "charges_of_unlike_sites_e": {"Ir1": -1.65, "Ir2": -1.7}, "mean_basin_volumes_Å3": {"Sc": 9.6, "Zr": 12.1, "Ir": 23.8}}, "structure": {"cell": {"a": 4.583, "c": 22.445}, "sites": [["Sc", "3a", 0, 0, 0], ["Sc", "6c", 0, 0, 0.252], ["Zr", "3b", 0, 0, 0.5], ["Ir", "6c", 0, 0, 0.1259], ["Ir", "6c", 0, 0, 0.3759]], "relaxed_in": "r²SCAN", "starting_structure": "a calculated one from the Alexandria database"}, "ground_state": {"method": "r²SCAN", "program": "our DFT code", "energy_above_hull_meV_per_atom": 27, "magnetic_order": "ferromagnetic", "kind_of_order_is_decided_in_this_method": false}, "notes_on_the_results": {"notes": ["The remaining notes are on the crystal's structure and ground state.", "The magnetic order is undecided, since the lowest states are too close to rank with confidence. DFT often gives a metal weak moments that the real one lacks, so this one's may not be real."]}, "run_times": {"this_property": ["Our DFT code, r²SCAN single point with Bader charges (8 atoms, 864 k-points, spin-polarised): 29 s on 16 vCPUs (AMD EPYC)."]}}